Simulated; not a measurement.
{"formula": "CaPt2In2", "space_group": "P2_1/m", "property": "electric field gradients and quadrupole couplings", "method": {"name": "r²SCAN", "program": "dft", "known_error": "These runs use's own PAW data, which differ from the ground state's."}, "notes": ["The gradients are for atoms at rest. Vzz is the tensor's principal value of largest size. A coupling is the size of eQVzz/h, for the isotope's tabulated quadrupole moment Q (Stone, IAEA, INDC(NDS)-0833, 2021). A site's number counts its element's sites in the structure's order.", "Spin–orbit coupling is left out, which can move the gradients at and beside Pt and In. In our tests it moved some heavy elements' by next to nothing, and Bi's in Bi₂Se₃ by over half.", "At Ca, In1 and In2, a coarser mesh of k-points may change the gradient by up to a quarter, or by 0.04 × 10²¹ V/m² where it is small."], "structure": {"cell": {"a": 5.041, "b": 4.615, "c": 9.84, "beta": 100.71}, "sites": [["Ca", "2e", 0.224, 0.25, 0.2651], ["Pt", "2e", 0.1654, 0.25, 0.8781], ["Pt", "2e", 0.6637, 0.25, 0.5091], ["In", "2e", 0.1987, 0.25, 0.6137], ["In", "2e", 0.7052, 0.25, 0.9802]], "relaxed_in": "r²SCAN", "starting_structure": "a calculated one from the Alexandria database"}, "values": {"sites": {"Ca": {"Vzz_1e21_V_per_m2": 3.83, "asymmetry": 0.38, "isotope": "43Ca", "quadrupole_coupling_size_MHz": 3.78, "highest_NQR_line_MHz": 0.798}, "Pt1": {"Vzz_1e21_V_per_m2": 5.64, "asymmetry": 0.75, "Vzz_axis": "along b"}, "Pt2": {"Vzz_1e21_V_per_m2": 22.6, "asymmetry": 0.61, "Vzz_axis": "at 68° to its shortest bond (to In)"}, "In1": {"Vzz_1e21_V_per_m2": -10.3, "asymmetry": 0.02, "isotope": "115In", "quadrupole_coupling_size_MHz": 193, "highest_NQR_line_MHz": 32.2}, "In2": {"Vzz_1e21_V_per_m2": 8.16, "asymmetry": 0.78, "isotope": "115In", "quadrupole_coupling_size_MHz": 152, "highest_NQR_line_MHz": 24.1}}}, "ground_state": {"method": "r²SCAN", "program": "dft", "energy_above_hull_meV_per_atom": 48, "magnetic_order": "none"}, "notes_on_the_results": {"notes": ["By Löwdin's projections in the DFT code, Pt1's d orbitals hold 9.15 electrons, and dxy + dx²−y² − (dxz + dyz)/2 − dz² is −0.03, with z along the axis of Vzz; Pt2's d orbitals hold 9.17 electrons, and dxy + dx²−y² − (dxz + dyz)/2 − dz² is −0.11, with z along the axis of Vzz. These counts move charge from anions to cations, so they compare only between sites with like neighbours, and to about 0.03 electron. A positive imbalance makes Vzz more positive, but uneven p orbitals, which aren't counted, often outweigh it.", "The gradient at Pt1 and Pt2 is what is left of large parts that cancel.", "We haven't compared a gradient at Pt1 and Pt2 with measurement, so the known error doesn't cover it."]}, "run_times": {"this_property": ["r²SCAN single point with electric field gradients (10 atoms, 1,728 k-points): 32 s on 16 vCPUs (Intel Xeon).", "r²SCAN single point with electric field gradients on a coarser k-mesh as a check (10 atoms, 880 k-points): 2.1 min on 4 vCPUs (Intel Xeon).", "r²SCAN single point (10 atoms, 384 k-points): 18 s on 16 vCPUs (AMD EPYC).", "Together these used 22 vCPU-minutes."]}}